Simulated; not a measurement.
{"formula": "LaSn3", "space_group": "Pm-3m", "property": "phonon-limited electrical resistivity", "method": {"name": "Harmonic phonons and their coupling to the electrons by linear response in r²SCAN, without spin–orbit coupling, and then the Boltzmann equation, whose result our own script scales to the converged plasma energy", "program": "dft", "known_error": "In our tests it gave 0.35 to 1.6 times the measured resistivities of 37 compounds, and typically 0.85 times."}, "notes": ["The mesh of phonons stands for a supercell 14 Å wide. The electrons' smearing of 0.4 eV, with which the phonons were calculated, can hide a weak charge-density wave. For the sums over the Fermi surface, the phonons and their coupling were interpolated onto a much denser mesh.", "The wire is a square one along an edge of the cubic cell, whose walls scatter every electron diffusely. Wires in other directions may differ: in our two tests on cubic metals, they gave up to 7% more in NiAl, and about twice as much in ReO₃.", "In our tests on 20 superconductors, λ in r²SCAN was typically 1.5 times the value inferred from experiment.", "The remaining notes are on the crystal's structure and ground state.", "r²SCAN puts grey tin, the reference for Sn, about 0.1 eV per atom too far below white tin, the metal (against the real difference in Mehl et al., arXiv:2010.07168). So a metal's formation energy can be about 0.1 eV too high for each Sn atom, as our fit to measured intermetallics also finds, with a wide scatter. That changes its energy above the hull only where elemental Sn is a competing phase."], "caution": "Some of these results are doubtful; see the notes after them.", "values": {"resistivity_300K_microohm_cm": 27, "resistivity_rise_300K_percent_per_K": 0.34, "resistivity_77K_microohm_cm": 6.0, "resistivity_of_8nm_wire_along_best_of_three_axes_300K_microohm_cm": 39, "current_weighted_mean_free_path_300K_nm": 4.0, "drude_lifetime_300K_fs": 3.5, "electronic_thermal_conductivity_by_wiedemann_franz_300K_W_per_m_K": 28, "plasma_energy_eV": 7.2, "root_mean_square_fermi_speed_1e6_m_per_s": 0.92, "states_of_both_spins_at_fermi_level_per_eV_per_atom": 0.65, "electron_phonon_coupling_lambda": 1.11, "transport_electron_phonon_coupling": 1.18, "phonon_energy_below_which_half_of_the_transport_coupling_lies_meV": 7.0, "phonon_energy_below_which_half_of_the_resistivity_at_77K_lies_meV": 6.8}, "measured": ["Measured: electron–phonon coupling constant 0.8 (by McMillan's formula, experimental value quoted from Toxen et al.).", "Measured: resistivity 19.5 μΩ cm (AuCu3 type, single crystal, 300 K, four-probe dc)."], "structure": {"cell": {"a": 4.801}, "sites": [["La", "1a", 0, 0, 0], ["Sn", "3c", 0, 0.5, 0.5]], "relaxed_in": "r²SCAN", "starting_structure": "a measured one from the Crystallography Open Database"}, "ground_state": {"method": "r²SCAN", "program": "dft", "energy_above_hull_meV_per_atom": 3, "magnetic_order": "none"}, "notes_on_the_results": {"notes": ["In μΩ cm, the resistivity is 1207 times the transport coupling, λ_tr, over the square of the plasma energy in eV, times 0.99 for how fully 300 K excites the phonons, and times 0.98 for the rest: the current favours the states that scatter least, and the bands change within kT of the Fermi level. The rise with temperature and the value at 77 K are by Ziman's formula, which at 77 K lay 10 to 80% above the full Boltzmann equation in our tests.", "The mean free path isn't scaled to the converged plasma energy, and its convergence with the mesh for the Fermi surface wasn't checked. With an eighth of the points on the mesh for the Fermi surface, the resistivity comes out 2% lower, and the wire's differs by 5%. The full mesh's density of states is within 3% of the converged one. The phonons' own mesh wasn't refined. The phonons were calculated directly at none of the wavevectors that would double the primitive cell, so an instability there could be missed."]}, "run_times": {"this_property": ["r²SCAN single point (4 atoms, 5×5×5 k-mesh): 6 s on 4 vCPUs (AMD EPYC).", "r²SCAN relaxation, 2 runs (4 atoms, 4 steps): 13 s (2,048 k-points) and 17 s (500 k-points) on 4 vCPUs (AMD EPYC).", "r²SCAN DFPT electron–phonon coupling with its ground state, Boltzmann resistivity and Eliashberg equations (4 atoms, 9×9×9 k-mesh, 3×3×3 q-mesh, 20×20×20 fine k- and q-mesh): 20 min on 16 vCPUs (AMD EPYC).", "Together these used 5.4 vCPU-hours."]}}